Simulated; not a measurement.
{"formula": "TlC3H2S", "space_group": "P-1", "property": "Seebeck coefficient against doping and temperature", "of": {"carriers": "holes"}, "method": {"name": "Boltzmann equation at a constant relaxation time, on r²SCAN's bands with spin–orbit coupling", "program": "The DFT code and BoltzTraP2 26.3.1", "known_error": "In our only tests with gaps over 1 eV in r²SCAN, on three oxides and TiCoSb, whose gaps reach 2.2 eV, it fell short of all 14 measured coefficients, typically by a third. Our checks add no k-points between the lines that a note describes, so a value can occasionally be off by several times what they show, above all where many bands cross near an edge, as in a supercell."}, "notes": ["Each mass is that of one parabolic band with as many holes and the same conductivity or Seebeck coefficient.", "The values without an axis are for grains of all orientations side by side. In so low a symmetry the axes are the conductivity's principal ones, which are found anew at each doping and temperature.", "While one sign of carrier conducts, the coefficient depends on how the relaxation time changes with energy, and not on its length. The second set of values has scattering in proportion to the density of states, which in doped crystals missed measurements by more, nearly always falling short, and sometimes had the wrong sign.", "The highest power factor is sought among the dopings of 10¹⁷ to 10²¹ per cm³ that give the coefficient the carriers' own sign, and leave the Fermi level within 0.5 eV of the gap.", "Doping only moves the Fermi level in the static crystal's bands, which is crude at 10²¹ per cm³. Phonon drag and polarons are left out, and whether the crystal can be so doped or so heated isn't calculated.", "The remaining notes are on the crystal's structure and ground state.", "The gap in r²SCAN is typically 20 to 30% too narrow, by our tests.", "With spin–orbit coupling a gap in r²SCAN is usually too narrow, so it needn't be nearer the real one than the gap without."], "structure": {"cell": {"a": 6.598, "b": 6.981, "c": 9.55, "alpha": 71.03, "beta": 86.77, "gamma": 89.52}, "sites": [["Tl", "2i", 0.0426, 0.1181, 0.1377], ["Tl", "2i", 0.4995, 0.384, 0.8578], ["C", "2i", 0.0182, 0.5187, 0.3473], ["C", "2i", 0.1168, 0.3611, 0.6], ["C", "2i", 0.1346, 0.3789, 0.4507], ["C", "2i", 0.3637, 0.8625, 0.5953], ["C", "2i", 0.3782, 0.8824, 0.4457], ["C", "2i", 0.4849, 0.9793, 0.6534], ["H", "2i", 0.2092, 0.2514, 0.6768], ["H", "2i", 0.2567, 0.7531, 0.6684], ["H", "2i", 0.2825, 0.7879, 0.4059], ["H", "2i", 0.2396, 0.2819, 0.4147], ["S", "2i", 0.0407, 0.5401, 0.1577], ["S", "2i", 0.4614, 0.9589, 0.8425]], "relaxed_in": "r²SCAN", "starting_structure": "a measured one from the Crystallography Open Database"}, "values": {"net_doping_per_cm3": [1e+18, 1e+19, 1e+20, 1e+21], "seebeck_coefficient_microvolt_per_K": {"300 K": [645, 447, 252, 80], "600 K": [714, 516, 318, 124], "900 K": [744, 546, 347, 148]}, "seebeck_coefficient_with_scattering_by_density_of_states_microvolt_per_K": {"300 K": [604, 407, 216, 68], "600 K": [688, 490, 293, 107], "900 K": [724, 526, 328, 132]}, "seebeck_coefficient_by_axis_microvolt_per_K": {"best conducting": {"300 K": [651, 453, 257, 81], "600 K": [716, 517, 319, 123], "900 K": [743, 544, 346, 145]}, "second": {"300 K": [622, 424, 229, 74], "600 K": [706, 507, 311, 131], "900 K": [748, 550, 352, 160]}, "third": {"300 K": [644, 446, 250, 78], "600 K": [712, 514, 316, 123], "900 K": [745, 549, 351, 155]}}, "conductivity_over_relaxation_time_1e18_per_ohm_m_s": {"300 K": [0.019, 0.19, 1.8, 15], "600 K": [0.015, 0.15, 1.5, 13], "900 K": [0.013, 0.13, 1.3, 11]}, "conductivity_over_relaxation_time_by_axis_1e18_per_ohm_m_s": {"best conducting": {"300 K": [0.043, 0.43, 4.2, 36], "600 K": [0.036, 0.36, 3.6, 32], "900 K": [0.03, 0.3, 3.0, 26]}, "second": {"300 K": [0.0094, 0.094, 0.88, 5.7], "600 K": [0.0067, 0.067, 0.65, 5.4], "900 K": [0.0055, 0.055, 0.55, 4.9]}, "third": {"300 K": [0.0039, 0.039, 0.38, 3.0], "600 K": [0.0031, 0.031, 0.3, 2.6], "900 K": [0.0026, 0.026, 0.26, 2.3]}}, "undoped_seebeck_coefficient_microvolt_per_K": {"900 K": -373}, "undoped_seebeck_coefficient_with_scattering_by_density_of_states_microvolt_per_K": {"900 K": -770}, "undoped_seebeck_coefficient_by_axis_microvolt_per_K": {"best conducting": {"900 K": -1009}, "second": {"900 K": 610}, "third": {"900 K": -315}}, "undoped_conductivity_over_relaxation_time_1e18_per_ohm_m_s": {"900 K": 0.00029}, "undoped_conductivity_over_relaxation_time_by_axis_1e18_per_ohm_m_s": {"best conducting": {"900 K": 0.00046}, "second": {"900 K": 0.00029}, "third": {"900 K": 0.00013}}, "undoped_carriers_of_each_sign_per_cm3": {"900 K": 7400000000000000.0}, "fermi_level_below_the_valence_band_top_eV": {"300 K": [-0.13, -0.07, -0.01, 0.09], "600 K": [-0.32, -0.2, -0.08, 0.07], "900 K": [-0.53, -0.35, -0.16, 0.04]}, "conductivity_mass_in_electron_masses": {"300 K": [1.5, 1.5, 1.5, 1.9], "600 K": [1.8, 1.8, 1.9, 2.1], "900 K": [2.2, 2.2, 2.2, 2.5]}, "seebeck_mass_in_electron_masses": {"300 K": [3.2, 3.2, 3.2, 2.8], "600 K": [2.8, 2.8, 2.7, 2.4], "900 K": [2.3, 2.3, 2.3, 2.0]}, "highest_power_factor_over_relaxation_time_1e10_W_per_m_K2_s": {"300 K": 14, "600 K": 23, "900 K": 26}, "doping_at_that_power_factor_per_cm3": {"300 K": 3e+20, "600 K": 5e+20, "900 K": 6e+20}, "seebeck_coefficient_at_that_power_factor_microvolt_per_K": {"300 K": 166, "600 K": 181, "900 K": 191}, "gap_of_these_bands_eV": 1.69}, "ground_state": {"method": "r²SCAN", "program": "dft", "energy_above_hull_meV_per_atom": 143, "magnetic_order": "none"}, "notes_on_the_results": {"notes": ["The bands have a gap of 1.69 eV, against a gap of 1.94 eV without spin–orbit coupling.", "Within 0.3 eV of their top, the valence bands have maxima at the zone-boundary point k = (0.5, −0.5, 0) (one valley) and at a point near k = (0.47, 0.37, 0.19) (2 valleys, 0.06 eV lower). Here k is in the reciprocal axes of the conventional cell. Valleys with a barrier of under 15 meV between them count as one. Where two bands cross, the interpolation can make the crossing look like a valley.", "The sums count the calculated bands' states within 1.2 eV of the band edges, with BoltzTraP2's limit on the Fermi function's argument (fd._FD_XMAX) set to 60. For the second set, our script finds the mean squared velocity at each energy in bins of 0.005 meV, on up to eight randomly shifted k-meshes.", "BoltzTraP2 interpolated the bands from 1,124 k-points that symmetry leaves distinct, and misses further points near the edges by about 1 meV. The crystal's lattice planes lie up to 9.0 Å apart, so each k-point near a band edge was put on a line of 16 across the zone, at right angles to those planes. As a check, the sums were repeated with lines of half as many, and with a Fourier series that is smoother from one line to the next, each time with other random shifts. That changes the given tables of Seebeck coefficients and conductivities by 1% or less, with a coefficient's size taken as at least 86 μV/K and at most 500.", "The undoped values hang on the gap, and the coefficient above all on the assumption that electrons and holes have the same relaxation time. At 900 K they hold only for a perfect crystal, since a real one's defects can outnumber so few carriers. At 300 and 600 K so few carriers cross the gap that they aren't given."]}, "run_times": {"this_property": ["r²SCAN+SOC single point with band energies, 4 runs (28 atoms, 24 k-points): from 40 s (bands at 61 k-points) to 88 s (bands at 148 k-points) on 16 vCPUs (AMD EPYC), summing to 4.3 min.", "r²SCAN+SOC single point with band energies, 3 runs (28 atoms, 24 k-points): from 4.0 min (bands at 245 k-points) to 6.2 min (bands at 244 k-points) on 16 vCPUs (Intel Xeon), summing to 15 min.", "BoltzTraP2, band interpolation and Boltzmann transport, 3 runs (28 atoms, 12 bands): from 13 s (720 irreducible k-points) to 17 s (1,124 irreducible k-points) on 4 vCPUs (AMD EPYC), summing to 46 s.", "BoltzTraP2, band interpolation and search for valleys (28 atoms, 12 bands, 397 irreducible k-points): 4 s on 4 vCPUs (Intel Xeon).", "Together these used 5.3 vCPU-hours."]}}